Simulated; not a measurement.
{"formula": "MgPtSn", "space_group": "F-43m", "property": "band gap", "method": {"name": "HSE06, without phonons or spin–orbit coupling", "program": "dft", "known_error": "In our tests HSE06 closed several narrow gaps, of up to 0.3 eV, and an optical one of 0.75 eV. A zero can also be false where the real crystal has a lower symmetry."}, "values": {"band_gap_eV": 0.0, "band_gap_with_spin_orbit_eV": null}, "structure": {"cell": {"a": 6.297}, "sites": [["Mg", "4a", 0, 0, 0], ["Pt", "4c", 0.25, 0.25, 0.25], ["Sn", "4b", 0.5, 0.5, 0.5]], "relaxed_in": "r²SCAN", "starting_structure": "a calculated one from the Open Quantum Materials Database"}, "ground_state": {"method": "r²SCAN", "program": "dft", "energy_above_hull_meV_per_atom": 0, "band_gap_eV": 0.0, "band_gap_with_spin_orbit_eV": 0.0, "magnetic_order": "none"}, "notes_on_the_results": {"notes": ["HSE06 with spin–orbit coupling wasn't run, since so plain a metal would have no gap with it either."]}, "run_times": {"this_property": ["HSE06 single point with band energies (3 atoms, 6×6×6 k-mesh, bands at 1 k-point): 8 s on 16 vCPUs (AMD EPYC)."]}}